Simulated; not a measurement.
{"formula": "ZrCo2", "space_group": "Fd-3m", "property": "relaxed structure and ground state", "method": {"name": "rVV10", "program": "VASP 6.6.1", "in_general": "The crystal is relaxed with density functional theory in VASP, a plane-wave PAW code, using rVV10, a nonlocal van der Waals functional, with spin. DFT starts from a learned potential's guess (PET-MAD or PET-OMat) where that lies near the starting structure, and from the starting structure too where the guess goes far. A few collinear magnetic orders are tried wherever a moment survives, and the relaxation keeps the starting symmetry unless such an order lowers it. All this is at 0 K, for perfectly ordered crystals, without zero-point energy, spin–orbit coupling or a Hubbard U. VASP gives the energies, forces and stresses, and our own optimiser moves the atoms and the cell, with the stress corrected for the finite cutoff.", "caveats": ["This functional's exchange is a GGA's, which makes a magnetic insulator's gap far too narrow, or closes it. In our test rev-vdW-DF2 gave NiCl₂ 1.0 eV, where HSE06 gave 4.2."]}, "notes": ["This is the lowest state found from seven collinear starts.", "This functional's exchange is a GGA's, which makes a magnetic insulator's gap far too narrow, or closes it. In our test rev-vdW-DF2 gave NiCl₂ 1.0 eV, where HSE06 gave 4.2."], "caution": "Some of these results are doubtful; see the notes after them.", "values": {"volume_Å3_per_atom": 13.91, "density_g_per_cm3": 8.32, "formation_energy_eV_per_atom": -0.335, "band_gap_eV": 0.0, "magnetic_order": "ferromagnetic", "net_spin_moment_μB_per_formula_unit": 0.34, "largest_atomic_spin_moment_μB": 0.21}, "structure": {"origin_choice": 2, "cell": {"a": 6.937}, "sites": [["Zr", "8a", 0.125, 0.125, 0.125], ["Co", "16d", 0.5, 0.5, 0.5]], "relaxed_in": "rVV10", "starting_structure": "a measured one from the Crystallography Open Database", "before_relaxation": {"space_group": "Fd-3m", "origin_choice": 2, "cell": {"a": 6.933}, "sites": [["Zr", "8a", 0.125, 0.125, 0.125], ["Co", "16d", 0.5, 0.5, 0.5]]}}, "measured": ["Measured at an unlisted temperature: a = 6.933 Å (Journal of Alloys and Compounds 356, 69, 2003; COD 1532069). The relaxed volume is 0.2% larger."], "notes_on_the_results": {"notes": ["Relaxed ZrCo₂: space group Fd-3m, 6 atoms in the primitive cell, 13.91 Å³ per atom, 8.32 g/cm³", "Neighbours: Zr has 12 Co at 2.88 Å and 4 Zr at 3.00 Å. Co has 6 Co at 2.45 Å and 6 Zr at 2.88 Å [icosahedron].", "Formation energy: −0.335 eV per atom, from hcp Zr (space group P6_3/mmc) and ferromagnetic hcp Co (space group P6_3/mmc).", "Magnetism: ferromagnetic, with a net moment of 0.34 μB per formula unit (μ₀M = 0.094 T). The moments within atomic spheres, whose radii are about 0.4 of each atom's shortest bond and so grow with it, are Zr −0.04, Co 0.21 μB. DFT often gives a metal weak moments that the real one lacks, so these may not be real.", "Band gap (rVV10): none, so it is a metal. The density of states at the Fermi level, averaged over about 0.1 eV, is 1.33 per eV per atom. Its spin polarisation is 10%, in favour of the majority spin."]}, "run_times": {"this_calculation": ["VASP, rVV10 single point, 12 runs: from 36 s (6 atoms, 4×4×4 k-mesh, spin-polarised, light settings) to 5.1 min (12 atoms, 216 k-points, spin-polarised, light settings) on 16 vCPUs, summing to 26 min.", "The learned potential PET-OMat, finite-difference Hessian to precondition DFT's relaxation, 2 runs (6 atoms): 7 to 9 s each on 4 vCPUs (AMD EPYC).", "VASP, rVV10 relaxation, 2 runs (6 atoms, 6×6×6 k-mesh, spin-polarised, 3 steps): 5.9 to 7.0 min each on 16 vCPUs.", "VASP, rVV10 single point with band energies (6 atoms, 8×8×8 k-mesh, bands at 68 k-points, spin-polarised): 4.0 min on 16 vCPUs (AMD EPYC).", "Together these used 11 vCPU-hours."]}}